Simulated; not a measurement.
{"formula": "LaY3Ag4", "space_group": "P4/mmm", "property": "Bader charges", "method": {"name": "r²SCAN, with Bader's analysis of the density", "program": "our DFT code", "known_error": "In our tests on over 100 crystals, our DFT code's and VASP's mean charges of an element differed by 0.01 e in the median, and by about 0.3 e at most, in perchlorates, where our DFT code's match a calculation with all the electrons."}, "notes": ["Sites are numbered by element in the order of the structure's list, and are given only where an element's atoms differ by 0.05 e or more.", "A Bader charge is not an oxidation state: in a salt it's usually smaller, and in an alloy it also counts how the atoms share the space.", "Our own script averages the atoms' charges, and gives any maximum of the density on a bond between two like atoms of a non-metal or metalloid to those atoms.", "Electrons between the atoms, as in an electride, count as an atom's unless the density has a maximum there."], "caution": "The crystal's structure or ground state is in some doubt; see the notes after the results.", "structure": {"cell": {"a": 5.198, "c": 7.351}, "sites": [["La", "1a", 0, 0, 0], ["Y", "1b", 0, 0, 0.5], ["Y", "1c", 0.5, 0.5, 0], ["Y", "1d", 0.5, 0.5, 0.5], ["Ag", "4i", 0, 0.5, 0.2646]], "relaxed_in": "r²SCAN", "starting_structure": "a calculated one from the Alexandria database"}, "values": {"mean_charges_e": {"La": 1.31, "Y": 1.58, "Ag": -1.51}, "charges_of_unlike_sites_e": {"Y1": 1.59, "Y2": 1.55, "Y3": 1.61}, "mean_basin_volumes_Å3": {"La": 24.0, "Y": 17.6, "Ag": 30.5}}, "ground_state": {"method": "r²SCAN", "program": "our DFT code", "energy_above_hull_meV_per_atom": 14, "magnetic_order": "none"}, "notes_on_the_results": {"notes": ["The remaining notes are on the crystal's structure and ground state.", "Another structure of this formula, one built by analogy with a form of Y₃ScAg₄, in space group P4/mmm too but with its atoms arranged differently, lies 10 meV per atom below the crystal."]}, "run_times": {"this_property": ["Our DFT code, r²SCAN single point with Bader charges (8 atoms, 490 k-points): 23 s on 4 vCPUs (Intel Xeon)."]}}